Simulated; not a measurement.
{"formula": "Sr2YbAsCl3", "space_group": "P4/mmm", "property": "effective masses", "method": {"name": "r²SCAN+rVV10 without spin–orbit coupling or phonons, as the bare bands' conductivity masses, averaged over each edge's carriers at 300 K", "program": "The DFT code and BoltzTraP2 26.3.1"}, "notes": ["A carrier's mass is the harmonic mean over directions.", "The distance to the next band is the least at one k-point, among the states within 0.1 eV of the edge.", "Spin–orbit coupling on its heavy atoms can change the masses markedly.", "Spin–orbit coupling splits a degenerate valence top, and can make the holes' density-of-states mass lighter.", "The remaining notes are on the crystal's structure and ground state.", "r²SCAN binds trivalent Yb too weakly, by about 0.6 eV for each Yb atom beyond its usual error, and divalent YbCl₂ by 0.4, in our tests against measurement.", "r²SCAN puts ytterbium's filled 4f states too high, so the real gap may be much wider than r²SCAN's.", "With spin–orbit coupling a gap in r²SCAN+rVV10 is usually too narrow, so it needn't be nearer the real one than the gap without."], "caution": "Some of these results are doubtful; see the notes after them.", "structure": {"cell": {"a": 5.981, "c": 5.833}, "sites": [["Sr", "2e", 0, 0.5, 0.5], ["Yb", "1a", 0, 0, 0], ["As", "1b", 0, 0, 0.5], ["Cl", "1d", 0.5, 0.5, 0.5], ["Cl", "2f", 0, 0.5, 0]], "relaxed_in": "r²SCAN+rVV10", "starting_structure": "a calculated one from the Open Quantum Materials Database"}, "values": {"electron_mass_mₑ": 0.43, "electron_masses_by_direction_mₑ": {"in the ab plane": 0.55, "along c": 0.3}, "electron_density_of_states_mass_mₑ": 0.89, "effective_density_of_conduction_states_at_300_K_per_cm3": 2.1e+19, "conduction_bottom_at": "Γ", "distance_to_the_next_conduction_band_eV": 0.0, "hole_mass_mₑ": 18, "hole_masses_by_direction_mₑ": {"in the ab plane": 41, "along c": 8.3}, "hole_density_of_states_mass_mₑ": 18, "effective_density_of_valence_states_at_300_K_per_cm3": 1.9e+21, "valence_top_at": "Γ", "distance_to_the_next_valence_band_eV": 0.0}, "ground_state": {"method": "r²SCAN+rVV10", "program": "dft", "energy_above_hull_meV_per_atom": 83, "magnetic_order": "none"}, "notes_on_the_results": {"notes": ["Two bands meet at the conduction bottom, to within 5 meV.", "Two bands meet at the valence top, to within 5 meV.", "The gap of these bands, 0.35 eV, is well under HSE06's, 2.06, so a light band's mass is probably too light.", "r²SCAN+rVV10 puts ytterbium's filled 4f states too high, so the holes here may be theirs where a real crystal's aren't.", "The remaining notes are on the crystal's structure and ground state.", "Spin–orbit coupling takes the ground state's density of states at the Fermi level from 0.00 to 1.53 per eV per atom."], "on_the_method": {"known_error": "We have no test on bands as narrow as its holes', whose masses depend strongly on the functional, and whose real carriers often hop as small polarons."}}, "run_times": {"this_property": ["r²SCAN+rVV10 single point with band energies, 2 runs (7 atoms, 108 k-points): 16 s (bands at 88 k-points) and 22 s (bands at 36 k-points) on 4 vCPUs (Intel Xeon).", "r²SCAN+rVV10 single point with band energies, 4 runs (7 atoms, 108 k-points): from 7 s (bands at 151 k-points) to 14 s (bands at 320 k-points) on 16 vCPUs (Intel Xeon), summing to 42 s.", "BoltzTraP2, band interpolation and Boltzmann transport (7 atoms, 11 bands, 390 irreducible k-points): 14 s on 4 vCPUs (AMD EPYC).", "Together these used 15 vCPU-minutes."]}}